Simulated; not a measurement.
{"fragment": "O", "formula": "O", "face": "Al₃Ti(110)", "about": "Part of a network of reactions for the thermal atomic layer deposition of Al3Ti on itself. The slab was cut from the crystal at rev-vdW-DF2's lattice (a = 3.833, c = 8.610 Å), and is 8.1 Å thick, with its lowest 57% of atoms held and Al outermost. In rev-vdW-DF2 it had the lowest surface energy of 23 endings of 9 low-index faces that aren't polar, each in its smallest cell, at chemical potentials midway between those of the film's equilibria with its two neighbouring solids. In rev-vdW-DF2's tests of this slab with Cl, CO and an adatom, a finer k-mesh than the energies' moved an energy of adsorption by up to 0.03 eV (1.9%), a wider cell (where the site was the same) by 0.007 eV (0.5%), and more held layers by 0.07 eV (4.5%), where the percentages are of those energies' mean size.", "method": "Plane-wave PAW DFT. rev-vdW-DF2 made the structures and vibrations, from starts that learned potentials proposed, and r²SCAN+rVV10, optB88-vdW and RPBE are single points on those structures. optB88-vdW is close kin to rev-vdW-DF2, so their agreement shows little, and RPBE has no dispersion, so it binds large fragments too weakly. A star marks what is adsorbed. Each fragment is alone in its cell on a clean face, where a film that grows is crowded and rough. Energies are electronic, with no zero-point energy unless they say so. The slab is Al66Ti18, with its lowest 48 atoms held, in a cell of 1.40 nm² by 22.5 Å, with a dipole correction. Its k-mesh is 2×2 shifted for structures and 3×3 shifted for energies, which are extrapolated from a Gaussian smearing of 0.2 eV. Each energy had a search for lower electronic states. rev-vdW-DF2's also tested for a magnet, and the other methods have spin only where it found one. Free molecules and solids were relaxed in rev-vdW-DF2 too, in cells and meshes of their own, and each method has one cutoff for them and the slab. Atoms count as bonded within 1.22 times the sum of their covalent radii plus 0.1 Å, and hollows of different stacking aren't told apart. Wavenumbers are with the slab held still, so by the reduced mass the stretch of a bond to one of its atoms is too low, by up to about half where that atom is much the lighter.", "search": "The learned potential PET-MAD relaxed 32 starts, which were made by docking it at random sites. Another learned potential relaxed 48 more starts. DFT relaxed 2 of the proposed structures.", "known_errors": ["Against 9 binding energies of H, O and small molecules on Ru, Rh and Ir, derived from measurements, the mean absolute error was 0.33 eV (29% of the mean size) in rev-vdW-DF2, 0.49 (43%) in r²SCAN+rVV10, 0.33 (29%) in optB88-vdW and 0.29 (25%) in RPBE. In rev-vdW-DF2, all of them were too strong. RPBE's error is mostly that of NH₃ and two alkanes, which it binds too weakly or not at all. In rev-vdW-DF2, 7 differences between them of over 0.2 eV (0.61 on average) were 25% off, and 100% had the right sign. So rev-vdW-DF2 missed our pass mark (0.2 eV and 25%, with differences under 50% off and 85% right in sign). Trends between faces are barely tested. No measured case had a halogen, a precursor or a large ligand, or was on Mo or a compound.", "A random 75 early fragments were searched again, about three times as hard and from another seed. In rev-vdW-DF2 that found a state over 0.1 eV lower (3% of a mean formation energy) in 6 of them, by at most 0.8 eV. The larger ones among them had had about 50 to 65 starts on PET-MAD, where later ones have 112."], "formation_energy_eV": {"reaction": "H2O(g) → O* + H2(g)", "rev-vdW-DF2": -1.85, "r²SCAN+rVV10": -1.88, "optB88-vdW": -2.03, "RPBE": -1.38, "range": "0.65 eV, 36% of their mean size (0.18 eV without RPBE)", "signs": "agree"}, "in_rev-vdW-DF2": {"bonded": "O to 2 Al and 1 Ti", "bonds_to_the_slab_Å": {"O1–Al(s)": [1.79, 1.79], "O1–Ti(s)": [2.15]}, "bader_charge_e": -1.65, "work_function_eV": {"clean": 4.3, "with_it": 4.27}, "d_band_centre_of_the_bonded_atoms_when_clean_eV": 1.23, "largest_move_of_a_slab_atom_Å": 0.18, "wavenumbers_cm-1": "260 420 586", "poses_and_their_eV_above_it_on_the_structures_mesh": [["O to 2 Al and 1 Ti", 0.0], ["O to 3 Al", 0.64]], "structure_Å": "O1 0.00 0.00 0.52; Ti(s) 0.00 -1.33 -1.16; Al(s) 1.50 0.83 0.03; Al(s) -1.50 0.83 0.03"}, "run_times": ["a search for a fragment's poses with the learned potential PET-MAD (85 atoms): 78 s on 16 vCPUs (Intel Xeon).", "relaxations with a learned potential, and not DFT (85 atoms): 3 s on one shared H100.", "rev-vdW-DF2 relaxation of a slab, 3 runs (84 to 85 atoms): 22 to 127 s each on 16 vCPUs (AMD EPYC, Intel Xeon).", "rev-vdW-DF2 single point on a slab, with a search for lower electronic states, 3 runs (84 to 85 atoms): 23 to 285 s each on 16 vCPUs (AMD EPYC).", "r²SCAN+rVV10 single point on a slab, with a search for lower electronic states, 2 runs (84 to 85 atoms): 89 to 110 s each on 16 vCPUs (AMD EPYC).", "optB88-vdW single point on a slab, with a search for lower electronic states, 2 runs (84 to 85 atoms): 43 to 68 s each on 16 vCPUs (AMD EPYC).", "RPBE single point on a slab, with a search for lower electronic states, 2 runs (84 to 85 atoms): 21 to 31 s each on 16 vCPUs (AMD EPYC).", "rev-vdW-DF2 force constants of an adsorbate by finite differences in the DFT code (85 atoms): 107 s on 16 vCPUs (Intel Xeon)."]}